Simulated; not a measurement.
{"formula": "K2Sb4S7", "space_group": "C2/c", "property": "electric field gradients and quadrupole couplings", "method": {"name": "r²SCAN+rVV10", "program": "dft", "known_error": "In our tests on 74 crystals, 83 quadrupole couplings of various elements lay typically 10% from the measured ones, and within 25% four times in five, though small ones can be far off."}, "notes": ["The gradients are for atoms at rest. Vzz is the tensor's principal value of largest size. A coupling is the size of eQVzz/h, for the isotope's tabulated quadrupole moment Q (Stone, IAEA, INDC(NDS)-0833, 2021). A site's number counts its element's sites in the structure's order.", "Spin–orbit coupling is left out, which can move the gradients at and beside Sb. In our tests it moved some heavy elements' by next to nothing, and Bi's in Bi₂Se₃ by over half.", "The remaining notes are on the crystal's structure and ground state.", "The gap in r²SCAN+rVV10 is typically 20 to 30% too narrow, by our tests."], "caution": "Some of these results are doubtful; see the notes after them.", "values": {"sites": {"K": {"Vzz_1e21_V_per_m2": 1.92, "asymmetry": 0.46, "isotope": "39K", "quadrupole_coupling_size_MHz": 2.8, "highest_NQR_line_MHz": 1.45}, "Sb1": {"Vzz_1e21_V_per_m2": -24.8, "asymmetry": 0.48, "Vzz_axis": "at 45° to its shortest bond (to S)", "isotope": "121Sb", "quadrupole_coupling_size_MHz": 326, "highest_NQR_line_MHz": 94.0}, "Sb2": {"Vzz_1e21_V_per_m2": -24.6, "asymmetry": 0.16, "Vzz_axis": "at 31° to its shortest bond (to S)", "isotope": "121Sb", "quadrupole_coupling_size_MHz": 323, "highest_NQR_line_MHz": 96.3}, "S1": {"Vzz_1e21_V_per_m2": 13.9, "asymmetry": 0.65, "isotope": "33S", "quadrupole_coupling_size_MHz": 23.4, "highest_NQR_line_MHz": 12.5}, "S2": {"Vzz_1e21_V_per_m2": 11.5, "asymmetry": 0.68, "isotope": "33S", "quadrupole_coupling_size_MHz": 19.2, "highest_NQR_line_MHz": 10.3}, "S3": {"Vzz_1e21_V_per_m2": -13.2, "asymmetry": 0.64, "isotope": "33S", "quadrupole_coupling_size_MHz": 22.1, "highest_NQR_line_MHz": 11.8}, "S4": {"Vzz_1e21_V_per_m2": 11.2, "asymmetry": 0.89, "isotope": "33S", "quadrupole_coupling_size_MHz": 18.7, "highest_NQR_line_MHz": 10.5}}}, "structure": {"cell": {"a": 10.017, "b": 7.963, "c": 17.625, "beta": 95.48}, "sites": [["K", "8f", 0.1642, 0.1144, 0.205], ["Sb", "8f", 0.0059, 0.3745, 0.6191], ["Sb", "8f", 0.1725, 0.0272, 0.4678], ["S", "4e", 0, 0.4918, 0.25], ["S", "8f", 0.0265, 0.2033, 0.0391], ["S", "8f", 0.1163, 0.1246, 0.8438], ["S", "8f", 0.2275, 0.247, 0.6293]], "relaxed_in": "r²SCAN+rVV10", "starting_structure": "a measured one from the Crystallography Open Database"}, "ground_state": {"method": "r²SCAN+rVV10", "program": "dft", "energy_above_hull_meV_per_atom": 0, "magnetic_order": "none"}, "notes_on_the_results": {"notes": ["By Löwdin's projections, Sb1's p orbital along the axis of Vzz holds 1.00 electrons, and the two across it 0.74 each on average; Sb2's p orbital along the axis of Vzz holds 0.95 electrons, and the two across it 0.74 each on average. These counts move charge from anions to cations, so they compare only between sites with like neighbours, and to about 0.03 electron. In our tests such counts followed large changes of a gradient, but not always those of about 10%.", "Where the asymmetry is near 1, Vzz's sign and axis say little.", "The remaining notes are on the crystal's structure and ground state.", "An estimate puts this formula's other structure higher. It rests on a stored DFT result in the DFT code's r²SCAN, shifted by a fit to the scale of the DFT code's r²SCAN+rVV10. Only the shift depends on a structure that a learned potential relaxed."]}, "run_times": {"this_property": ["r²SCAN+rVV10 single point with electric field gradients (26 atoms, 64 k-points): 25 s on 16 vCPUs (AMD EPYC).", "r²SCAN+rVV10 single point (26 atoms, 64 k-points): 25 s on 16 vCPUs (AMD EPYC).", "Together these used 13 vCPU-minutes."]}}